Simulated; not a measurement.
{"formula": "Ba3CaPd8", "space_group": "R3m", "property": "optical response and colour of a metal", "method": {"name": "r²SCAN", "program": "dft", "known_error": "In our tests on 21 metals, its reflectance near 633 nm missed the measured one by 4 percentage points in the median, but by 19 to 28 in copper, TiN and AuAl₂, and in an earlier test by 38 in VN."}, "notes": ["The spectrum is that of independent particles, without local fields or spin–orbit coupling. The free electrons' damping isn't calculated, but taken as 0.1 eV. The transitions between bands are smeared by 0.1 eV, and their lifetimes, which would smooth peaks and dips, are left out.", "A reflectance is a flat surface's at normal incidence, and the colour is that of its mirror reflection in daylight. They and ε are means over polarisations. The film is free-standing and has that mean ε, and the sunlight is AM1.5G. The sphere is far smaller than the wavelength, and a value for a range is a mean over photon energy. The dip is the lowest clear local minimum from 390 to 750 nm, and its place is only rough.", "The lowest plasmon is taken as the first energy at which ε₁ rises through zero with an ε₂ under 2, or under 5 if that zero is sharp. The strongest peak of energy loss can lie far higher. Over 8 eV ε₁ often grazes zero, so the plasmon can be many eV wide, and another zero could have counted. Its energy hasn't been tested against measurement."], "structure": {"cell": {"a": 5.612, "c": 27.514}, "sites": [["Ba", "3a", 0, 0, 0], ["Ba", "3a", 0, 0, 0.1253], ["Ba", "3a", 0, 0, 0.5018], ["Ca", "3a", 0, 0, 0.6267], ["Pd", "3a", 0, 0, 0.3128], ["Pd", "3a", 0, 0, 0.8134], ["Pd", "9b", 0.1662, 0.8338, 0.8987], ["Pd", "9b", 0.1679, 0.8321, 0.3945]], "relaxed_in": "r²SCAN", "starting_structure": "a calculated one from the Alexandria database"}, "values": {"unscreened_plasma_energy_of_free_electrons_eV": 2.25, "least_unscreened_plasma_energy_over_polarisations_eV": 2.17, "polarisation_of_plasmon_and_onset": "none, as they are those of the mean ε", "lowest_plasmon_eV": 8.14, "interband_onset_eV": null, "reflectance_percent": {"450 nm": 42, "550 nm": 54, "633 nm": 54, "650 nm": 54}, "permittivity_at_633_nm": {"ε1": 3.0, "ε2": 23}, "dip_in_reflectance": {"wavelength_nm": 450, "reflectance_percent": 42}, "interband_ε2": {"0.5 eV": 23, "0.75 eV": 20, "1 eV": 17, "1.25 eV": 21, "1.5 eV": 25, "2 eV": 22, "3 eV": 13, "5 eV": 6.5}, "colour_CIELAB": {"L*": 78, "a*": -5, "b*": 9, "C*": 11}, "sunlight_absorbed_by_an_opaque_piece_percent": 50, "daylight_through_a_10_nm_film_percent": 23, "width_of_hyperbolic_range_eV": 0.0, "absorption_of_a_small_sphere_in_water_um2_per_um3": {"400 to 700 nm": 16, "700 to 1350 nm": 3.9}, "mean_interband_ε2_from_800_to_2500_nm": 21}, "ground_state": {"method": "r²SCAN", "program": "dft", "energy_above_hull_meV_per_atom": 23, "magnetic_order": "none"}, "notes_on_the_results": {"notes": ["The free electrons' plasma energy is 2.25 eV (2.2 across c and 2.4 along c). The mean ε₁ first rises through zero at 0.32 eV, but with an ε₂ of 31 that is too damped to count as a plasmon. The lowest zero that is sharp, or has little loss, is the plasmon at 8.14 eV.", "Up to 8 eV, the mean ε₂ of the transitions between bands has local peaks of 23 at 0.5 eV and 25 at 1.5 eV. It is already over 1 at 0.3 eV, the lowest energy that is looked at, so no onset is given. A clear window, in which it stays under 1 just above the plasmon, is looked for only where the plasmon lies under 5 eV.", "The absorption of a small sphere of it in water has no strong, clear peak between 0.5 and 5 eV, but rises to 79 μm² per μm³ by 5 eV. The sphere's plasmon needs ε₁ near −3.5 and a small ε₂."]}, "run_times": {"this_property": ["r²SCAN single point with independent-particle optics (12 atoms, 256 k-points, 225 bands, k·p interpolation between the k-points): 4.2 min on 4 vCPUs (AMD EPYC)."]}}